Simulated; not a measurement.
{"formula": "C16H22F4I2N2", "space_group": "P-1", "property": "band gap", "method": {"name": "HSE06, without phonons or spin–orbit coupling, but for the values that name the coupling", "program": "dft", "known_error": "In our tests on crystals of molecules or rare-gas atoms, HSE06's gap was 2 to 4.6 eV narrower than our G₀W₀'s and 3.8 narrower than one measured band gap, though 0.3 above one edge of absorption."}, "notes": ["The change that spin–orbit coupling makes to the gap is from HSE06 made self-consistent with it.", "Coordinates of k are in the reciprocal axes of the conventional cell."], "values": {"band_gap_eV": 4.73, "gap_type": "indirect", "valence_top_at": "zone-boundary point k = (0.5, 0, −0.5)", "conduction_bottom_at": "zone-boundary point k = (0, 0, 0.5)", "least_direct_gap_eV": 4.77, "least_direct_gap_at": "Γ", "band_gap_with_spin_orbit_eV": 4.69, "least_direct_gap_with_spin_orbit_eV": 4.73}, "structure": {"cell": {"a": 5.17, "b": 5.942, "c": 15.034, "alpha": 99.5, "beta": 96.06, "gamma": 100.29}, "sites": [["C", "2i", 0.0222, 0.0026, 0.354], ["C", "2i", 0.1307, 0.2072, 0.4325], ["C", "2i", 0.2363, 0.96, 0.295], ["C", "2i", 0.2485, 0.4223, 0.3958], ["C", "2i", 0.3173, 0.5816, 0.9426], ["C", "2i", 0.4037, 0.694, 0.0318], ["C", "2i", 0.4179, 0.3863, 0.912], ["C", "2i", 0.4538, 0.3683, 0.3342], ["H", "2i", 0.0244, 0.7558, 0.5263], ["H", "2i", 0.0526, 0.1556, 0.6209], ["H", "2i", 0.0899, 0.4795, 0.3566], ["H", "2i", 0.1444, 0.959, 0.6882], ["H", "2i", 0.1595, 0.8186, 0.237], ["H", "2i", 0.2854, 0.1605, 0.4779], ["H", "2i", 0.3404, 0.5669, 0.4515], ["H", "2i", 0.3989, 0.9086, 0.3359], ["H", "2i", 0.3756, 0.6709, 0.6246], ["H", "2i", 0.4698, 0.1401, 0.2178], ["H", "2i", 0.4718, 0.4823, 0.6961], ["N", "2i", 0.3353, 0.1711, 0.2607], ["I", "2i", 0.0426, 0.7021, 0.8561], ["F", "2i", 0.3108, 0.8816, 0.0667], ["F", "2i", 0.3505, 0.2732, 0.8252]], "relaxed_in": "r²SCAN+rVV10", "starting_structure": "a measured one from the Crystallography Open Database"}, "ground_state": {"method": "r²SCAN+rVV10", "program": "dft", "energy_above_hull_meV_per_atom": 241, "band_gap_eV": 3.85, "band_gap_with_spin_orbit_eV": 3.83, "magnetic_order": "none"}, "notes_on_the_results": {"notes": ["The remaining notes are on the crystal's structure and ground state.", "Its volume ends 6% smaller than in the measured structure from which it began. The calculation leaves out thermal and zero-point expansion."]}, "run_times": {"this_property": ["HSE06 single point with band energies, 2 runs (46 atoms): 34 s (16 k-points, bands at 5 k-points) and 34 s (12 k-points, bands at 1 k-point) on 16 vCPUs (Intel Xeon).", "HSE06+SOC single point with band energies (46 atoms, 12 k-points, bands at 1 k-point): 2.6 min on 32 vCPUs (Intel Xeon).", "Together these used 1.7 vCPU-hours."]}}